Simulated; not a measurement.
{"formula": "C6H4N3NaO3S", "space_group": "P2_1/c", "property": "effective masses", "method": {"name": "r²SCAN+rVV10 without spin–orbit coupling or phonons, as the bare bands' conductivity masses, averaged over each edge's carriers at 300 K", "program": "The DFT code and BoltzTraP2 26.3.1"}, "notes": ["The layers lie in the bc plane.", "A carrier's mass is the harmonic mean over directions.", "The distance to the next band is the least at one k-point, among the states within 0.1 eV of the edge.", "A density-of-states mass gives the effective density of states at 300 K, and can lie under the conductivity mass where a band isn't parabolic.", "Values are capped at 50 mₑ. A heavier mass is only rough, and the interpolation's noise can make it far too light.", "Coordinates of k are in the reciprocal axes of the conventional cell.", "The remaining notes are on the crystal's structure and ground state.", "The gap in r²SCAN+rVV10 is typically 20 to 30% too narrow, by our tests."], "caution": "Some of these results are doubtful; see the notes after them.", "structure": {"cell": {"a": 17.652, "b": 8.207, "c": 5.813, "beta": 92.23}, "sites": [["Na", "4e", 0.0185, 0.1866, 0.1328], ["C", "4e", 0.1957, 0.5036, 0.2415], ["C", "4e", 0.2117, 0.586, 0.4475], ["C", "4e", 0.2521, 0.0822, 0.6322], ["C", "4e", 0.2847, 0.5842, 0.5437], ["C", "4e", 0.3253, 0.0851, 0.7291], ["C", "4e", 0.3415, 0.0018, 0.9347], ["O", "4e", 0.0539, 0.0558, 0.8113], ["O", "4e", 0.0804, 0.672, 0.0696], ["O", "4e", 0.1005, 0.1067, 0.4308], ["N", "4e", 0.4166, 0.0126, 0.0247], ["N", "4e", 0.4336, 0.5685, 0.6971], ["N", "4e", 0.4567, 0.6371, 0.8533], ["H", "4e", 0.1673, 0.651, 0.5323], ["H", "4e", 0.2385, 0.1472, 0.4738], ["H", "4e", 0.297, 0.6482, 0.7043], ["H", "4e", 0.3701, 0.1518, 0.6483], ["S", "4e", 0.1015, 0.5042, 0.1267]], "relaxed_in": "r²SCAN+rVV10", "starting_structure": "a measured one from the Crystallography Open Database"}, "values": {"electron_mass_mₑ": 6.2, "electron_masses_by_direction_mₑ": {"normal to the ab plane": 3.3, "along b": 6.3, "along a": 48}, "electron_mass_within_layers_mₑ": 4.3, "electron_density_of_states_mass_mₑ": 3.8, "effective_density_of_conduction_states_at_300_K_per_cm3": 1.8e+20, "conduction_bottom_at": "Γ", "distance_to_the_next_conduction_band_eV": 0.0, "hole_mass_mₑ": 17, "hole_masses_by_direction_mₑ": {"normal to the ab plane": 8.2, "along b": 23, "along a": "over 50"}, "hole_mass_within_layers_mₑ": 12, "hole_density_of_states_mass_mₑ": 8.0, "effective_density_of_valence_states_at_300_K_per_cm3": 5.7e+20, "valence_top_at": "zone-boundary point k = (0.5, 0, 0)", "distance_to_the_next_valence_band_eV": 0.0}, "ground_state": {"method": "r²SCAN+rVV10", "program": "dft", "energy_above_hull_meV_per_atom": 307, "magnetic_order": "none"}, "notes_on_the_results": {"notes": ["Holes, whose edge lies at the zone-boundary point k = (0.5, 0, 0): 8.24 mₑ normal to the ab plane, 23.4 along b and 85 along a, with a harmonic mean of 17.1. Within the layers the mass runs from 8.26 mₑ along c to 23.4 along b, with a harmonic mean of 12.2. Their density-of-states mass, with all bands and valleys, is 8.04 mₑ. At the edge's own wavevector, the next band lies 0.11 eV lower. Among the states within 0.1 eV of the edge, that vertical distance falls to zero."], "on_the_method": {"known_error": "We have no test on bands as narrow as its electrons' and holes', whose masses depend strongly on the functional, and whose real carriers often hop as small polarons."}}, "run_times": {"this_property": ["r²SCAN+rVV10 single point with band energies, 4 runs (72 atoms, 12 k-points): from 18 s (bands at 26 k-points) to 2.0 min (bands at 320 k-points) on 16 vCPUs (AMD EPYC), summing to 5.5 min.", "BoltzTraP2, band interpolation and Boltzmann transport (72 atoms, 12 bands, 119 irreducible k-points): 4 s on 4 vCPUs (AMD EPYC).", "Together these used 88 vCPU-minutes."]}}